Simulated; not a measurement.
{"formula": "NiCu4Zn3", "space_group": "Immm", "property": "plasma frequency and Fermi velocity", "method": {"name": "r²SCAN", "program": "The DFT code and BoltzTraP2 26.3.1", "known_error": "In our tests on 28 metals, its plasma frequencies missed the measured ones by 13% in the median and were mostly too high, most of all in the magnets Fe and FeSn, at 1.7 and 2.6 times the measured."}, "notes": ["BoltzTraP2 interpolated the bands from 7201 irreducible k-points. The sums over the Fermi surface are at 300 K, without spin–orbit coupling. The plasma frequency is Drude's, unscreened. All electrons are taken to have one mean free path λ, which isn't calculated. Correlations that make electrons heavier are left out."], "values": {"plasma_frequency_eV": 7.04, "rms_fermi_velocity_1e5_m_per_s": 9.42, "resistivity_times_mean_free_path_1e-16_ohm_m2": 9.6, "lowest_plasma_frequency_eV": 5.96, "highest_plasma_frequency_eV": 7.85, "resistivity_times_mean_free_path_along_best_axis_1e-16_ohm_m2": 7.97, "resistivity_times_mean_free_path_along_worst_axis_1e-16_ohm_m2": 13.0}, "structure": {"cell": {"a": 3.478, "b": 3.69, "c": 14.899}, "sites": [["Ni", "2a", 0, 0, 0], ["Cu", "4i", 0, 0, 0.2478], ["Cu", "4j", 0.5, 0, 0.3752], ["Zn", "2c", 0.5, 0.5, 0], ["Zn", "4j", 0.5, 0, 0.1265]], "relaxed_in": "r²SCAN", "starting_structure": "a calculated one from the Alexandria database"}, "ground_state": {"method": "r²SCAN", "program": "dft", "energy_above_hull_meV_per_atom": 4, "magnetic_order": "none"}, "notes_on_the_results": {"notes": ["The plasma frequency is 7.85 eV along a, 7.17 along b and 5.96 along c, with a root mean square of 7.04. On their own k-mesh, these sums have 0.26 states per eV and atom at the Fermi level.", "The resistivity times λ is 7.97 × 10⁻¹⁶ Ω m² along a, 9.08 along b and 13.0 along c, with a harmonic mean of 9.60."]}, "run_times": {"this_property": ["r²SCAN single point with band energies (8 atoms, 512 k-points, bands at 147 k-points): 21 s on 4 vCPUs (AMD EPYC).", "r²SCAN single point with band energies, 15 runs (8 atoms, 512 k-points): from 10 s (bands at 373 k-points) to 23 s (bands at 884 k-points) on 16 vCPUs (AMD EPYC), summing to 4.0 min.", "BoltzTraP2, band interpolation and Boltzmann transport, 4 runs (8 atoms, 5 bands): from 12 s (147 irreducible k-points) to 43 s (2,645 irreducible k-points) on 4 vCPUs (AMD EPYC), summing to 84 s.", "BoltzTraP2, band interpolation and Boltzmann transport (8 atoms, 5 bands, 7,201 irreducible k-points): 3.0 min on 32 vCPUs (Intel Xeon).", "Together these used 2.8 vCPU-hours."]}}